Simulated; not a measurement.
{"formula": "MgCu2Al", "space_group": "Fm-3m", "property": "relaxed structure and formation energy", "method": {"name": "r²SCAN", "program": "dft", "known_error": "On alloys and other crystals with few anions or none in our tests, it missed measured formation enthalpies by 0.05 eV per atom and volumes by 1.5% on average. Its competing phases and elements may have used any of our builds. Put on one zero, their energies agreed within 0.13 meV per atom in nine of ten, but about one magnetic run in fifty ended in another state."}, "notes": ["A learned potential took the relaxation's first steps, and DFT finished it. No distortion of lower symmetry was looked for, except any that an order of spins or orbitals brings, so the crystal may be unstable against one.", "The hull is built from a list of measured and predicted phases of these elements, in the same method. Most of those were relaxed by a learned potential and then loosely by DFT, which in a few left the potential's cell as it was.", "In our tests the cohesive energies of 22 transition metals missed by 0.4 eV per atom on average, and a compound carries its elements' errors in proportion.", "The states at the Fermi level are averaged over about 0.1 eV.", "The formation energy is relative to hcp Mg, fcc Cu and fcc Al.", "Our list of phases has no other structure of this formula, so none was compared."], "structure": {"cell": {"a": 6.043}, "sites": [["Mg", "4a", 0, 0, 0], ["Cu", "8c", 0.25, 0.25, 0.25], ["Al", "4b", 0.5, 0.5, 0.5]], "relaxed_in": "r²SCAN", "before_relaxation": {"source": "a calculated one from the Alexandria database", "space_group": "Fm-3m", "cell": {"a": 6.102}, "sites": [["Mg", "4a", 0, 0, 0], ["Cu", "8c", 0.25, 0.25, 0.25], ["Al", "4b", 0.5, 0.5, 0.5]]}}, "values": {"formation_energy_eV_per_atom": -0.186, "energy_above_hull_meV_per_atom": 53, "cohesive_energy_eV_per_atom": 3.46, "band_gap_eV": 0.0, "states_at_fermi_level_per_eV_per_atom": 0.22, "unenhanced_sommerfeld_coefficient_mJ_per_K2_per_mol_of_atoms": 0.51, "density_g_per_cm3": 5.37, "volume_Å3_per_atom": 13.79, "magnetic_order": "none", "dimensions_of_bonding": 3, "is_polar": false, "nearest_neighbours_Å": {"Cu–Al": 2.62, "Mg–Cu": 2.62}, "neighbours": {"Mg": "8 Cu at 2.62 Å and 6 Al at 3.02 Å", "Cu": "4 Al at 2.62 Å, 4 Mg at 2.62 Å and 6 Cu at 3.02 Å", "Al": "8 Cu at 2.62 Å and 6 Mg at 3.02 Å"}, "lowest_mixture_of_other_formulas": [{"formula": "Mg2Cu3Al", "space_group": "P6_3/mmc", "share_of_atoms": 0.594, "formation_energy_eV_per_atom": -0.232, "structure_is_from": "Alexandria"}, {"formula": "Mg2Cu6Al5", "space_group": "Pm-3", "share_of_atoms": 0.339, "formation_energy_eV_per_atom": -0.255, "structure_is_from": "the Materials Project"}, {"formula": "Cu9Al4", "space_group": "P-43m", "share_of_atoms": 0.068, "formation_energy_eV_per_atom": -0.23, "structure_is_from": "the Materials Project"}], "energy_above_that_mixture_meV_per_atom": 53}, "notes_on_the_results": {"notes": ["The relaxed crystal is itself among the listed phases, one built by analogy with a form of MgAg₂Al.", "No lower state came from starting with parallel spins."]}, "run_times": {"relaxation_and_ground_state": ["The learned potential PET-MAD, first guess at the structure, which DFT may not use (4 atoms): 13 s on 4 vCPUs (AMD EPYC).", "r²SCAN single point, 4 runs (4 atoms): from 5 s (6×6×6 k-mesh, spin-polarised) to 6 s (8×8×8 k-mesh, spin-polarised, light settings) on 4 vCPUs (AMD EPYC), summing to 22 s.", "r²SCAN relaxation, 2 runs (4 atoms, 5 steps): 8 s (9×9×9 k-mesh) and 15 s (16×16×16 k-mesh) on 4 vCPUs (AMD EPYC).", "r²SCAN single point with band energies (4 atoms, 9×9×9 k-mesh, bands at 132 k-points): 7 s on 4 vCPUs (AMD EPYC).", "Together these used 4.3 vCPU-minutes."]}}